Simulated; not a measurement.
{"formula": "LaCrFeC2", "space_group": "I-4m2", "property": "relaxed structure and formation energy", "method": {"name": "r²SCAN", "program": "dft", "known_error": "On magnetic metals in our tests, it missed measured formation enthalpies by 0.08 eV per atom and volumes by 2% on average. Its competing phases and elements may have used any of our builds. Put on one zero, their energies agreed within 0.13 meV per atom in nine of ten, but about one magnetic run in fifty ended in another state."}, "notes": ["A learned potential took the relaxation's first steps, and DFT finished it. No distortion of lower symmetry was looked for, except any that an order of spins or orbitals brings, so the crystal may be unstable against one.", "The hull is built from a list of measured and predicted phases of these elements, in the same method. Most of those were relaxed by a learned potential and then loosely by DFT, which in a few left the potential's cell as it was.", "In our tests the cohesive energies of 22 transition metals missed by 0.4 eV per atom on average, and a compound carries its elements' errors in proportion.", "The states at the Fermi level are averaged over about 0.1 eV.", "Our list of phases has no other structure of this formula, so none was compared.", "r²SCAN puts the magnetic metals Cr, Fe and Co too low in energy beside many of their compounds, so one that has been made can seem unstable, most of all where that element is among its competing phases. In our tests, the formation energies of CoSb, Co₂P, Zr₂Co, HfCo₂, FeGe, FeSi and Cr₃Si lay about 0.1 to 0.2 eV per atom above measured ones, but those of Pt's alloys with Cr or Fe (CrPt₃, FePt, FePt₃ and Fe₃Pt) lay about as far below.", "r²SCAN can give a metal moments that are too large, or that the real one lacks, and can choose the wrong order."], "values": {"formation_energy_eV_per_atom": -0.118, "energy_above_hull_meV_per_atom": 90, "cohesive_energy_eV_per_atom": 5.58, "band_gap_eV": 0.0, "states_at_fermi_level_per_eV_per_atom": 0.44, "unenhanced_sommerfeld_coefficient_mJ_per_K2_per_mol_of_atoms": 1.03, "density_g_per_cm3": 6.92, "volume_Å3_per_atom": 12.99, "magnetic_order": "ferromagnetic", "kind_of_order_is_decided_in_this_method": true, "net_moment_μB_per_formula_unit": 2.72, "dimensions_of_bonding": 3, "is_polar": false, "nearest_neighbours_Å": {"Cr–C": 1.99, "Fe–C": 1.99, "La–C": 2.99}, "neighbours": {"La": "8 C at 2.99 Å, 4 Cr at 3.23 Å, 4 Fe at 3.23 Å and 4 La at 3.45 Å [LaC₈ cube; 2 more C at 3.72 Å]", "Cr": "4 C at 1.99 Å, 4 Fe at 2.44 Å and 4 La at 3.23 Å [CrC₄ tetrahedron, angles 104 to 120°]", "Fe": "4 C at 1.99 Å, 4 Cr at 2.44 Å and 4 La at 3.23 Å [FeC₄ tetrahedron, angles 104 to 120°]", "C": "2 Cr at 1.99 Å, 2 Fe at 1.99 Å and 4 La at 2.99 Å"}, "shortest_distances_of_other_pairs_Å": {"Cr–Cr": 3.45, "Fe–Fe": 3.45}, "lowest_mixture_of_other_formulas": [{"formula": "La3Cr2C6", "space_group": "P6_3/m", "share_of_atoms": 0.733, "formation_energy_eV_per_atom": -0.283, "structure_is_by_analogy": true}, {"formula": "Fe", "share_of_atoms": 0.2}, {"formula": "Cr", "share_of_atoms": 0.067}], "energy_above_that_mixture_meV_per_atom": 90}, "structure": {"cell": {"a": 3.451, "c": 10.913}, "sites": [["La", "2a", 0, 0, 0], ["Cr", "2c", 0, 0.5, 0.25], ["Fe", "2d", 0, 0.5, 0.75], ["C", "4e", 0, 0, 0.3413]], "relaxed_in": "r²SCAN", "before_relaxation": {"source": "a calculated one from the Alexandria database", "space_group": "I-4m2", "cell": {"a": 3.474, "c": 10.748}, "sites": [["La", "2a", 0, 0, 0], ["Cr", "2c", 0, 0.5, 0.25], ["Fe", "2d", 0, 0.5, 0.75], ["C", "4e", 0, 0, 0.3397]]}}, "notes_on_the_results": {"notes": ["Through its 8 C, La shares faces with 4 La, edges with 4 La, 4 Cr and 4 Fe, and corners with 8 Cr and 8 Fe. Through its 4 C, Cr shares edges with 4 La and 4 Fe, and corners with 8 La and 4 Cr (Cr–C–Cr 120°). Through its 4 C, Fe shares edges with 4 La and 4 Cr, and corners with 8 La and 4 Fe (Fe–C–Fe 120°).", "The formation energy is relative to double hcp La, antiferromagnetic bcc Cr, ferromagnetic bcc Fe and graphite."]}, "run_times": {"relaxation_and_ground_state": ["The learned potential PET-OMat, first guess at the structure, which DFT may not use (5 atoms): 8 s on 4 vCPUs (AMD EPYC).", "r²SCAN single point, 18 runs: from 8 s (5 atoms, 147 k-points, spin-polarised) to 47 s (10 atoms, 400 k-points, spin-polarised, light settings) on 4 vCPUs (AMD EPYC), summing to 6.9 min.", "r²SCAN single point, 6 runs (spin-polarised): from 11 s (10 atoms, 400 k-points, light settings) to 34 s (20 atoms, 200 k-points, light settings) on 16 vCPUs (AMD EPYC), summing to 2.1 min.", "r²SCAN relaxation, 2 runs (5 atoms, spin-polarised): 24 s (512 k-points, 7 steps) and 26 s (576 k-points, 6 steps) on 4 vCPUs (AMD EPYC).", "r²SCAN relaxation, 2 runs (spin-polarised): 16 s (10 atoms, 784 k-points, 4 steps) and 34 s (20 atoms, 144 k-points, 6 steps) on 16 vCPUs (AMD EPYC).", "r²SCAN single point with band energies (5 atoms, 1,568 k-points, bands at 278 k-points, spin-polarised): 15 s on 16 vCPUs (AMD EPYC).", "Together these used 83 vCPU-minutes."]}}